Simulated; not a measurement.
{"formula": "BaFe12O19", "space_group": "P6_3/mmc", "property": "lattice thermal conductivity", "of": {"temperature_K": 300}, "method": {"name": "harmonic phonons by finite displacements in r²SCAN+U", "program": "Our DFT code for the forces and phonopy 4.13 for the interpolation, with our own scripts for the force constants and sums", "known_error": "In our tests of r²SCAN, 11 of 136 crystals with a measured structure had an imaginary mode, and in 7 crystals whose lowest mode was at 20i to 73i cm⁻¹, VASP's lay within 9 cm⁻¹ of it."}, "notes": ["The remaining notes are on the crystal's structure and ground state.", "In our tests on oxides, the gap in r²SCAN with a U missed measured ones by 0.5 eV on average, and was about as often too wide as too narrow.", "r²SCAN+U can choose the wrong magnetic order, or give one to a crystal that really has none."], "caution": "Some of these results are doubtful; see the notes after them.", "structure": {"cell": {"a": 5.912, "c": 23.184}, "sites": [["Ba", "2c", "1/3", "2/3", 0.25], ["Fe", "2a", 0, 0, 0], ["Fe", "2b", 0, 0, 0.25], ["Fe", "4f", "1/3", "2/3", 0.5273], ["Fe", "4f", "1/3", "2/3", 0.6904], ["Fe", "12k", 0.1686, 0.3372, 0.1083], ["O", "4e", 0, 0, 0.1514], ["O", "4f", "1/3", "2/3", 0.0548], ["O", "6h", 0.818, 0.636, 0.25], ["O", "12k", 0.1566, 0.3132, 0.5521], ["O", "12k", 0.4977, -0.0046, 0.1494]], "relaxed_in": "r²SCAN+U (U = 2.5 eV on Fe)", "starting_structure": "a measured one from the Crystallography Open Database"}, "values": {"conductivity_W_per_m_K": null}, "ground_state": {"method": "r²SCAN+U", "program": "our DFT code", "energy_above_hull_meV_per_atom": 0, "magnetic_order": "ferrimagnetic"}, "notes_on_the_results": {"notes": ["No conductivity was calculated, since the Boltzmann equation needs every phonon to be real.", "There are imaginary modes at 3 of the 4 wavevectors that were calculated. The lowest calculated mode is 39i cm⁻¹ at M. It has 98% of its kinetic energy on Fe, and moves the atoms mostly along c. Fe moves furthest. So the crystal would distort at 0 K, unless zero-point motion prevents it. Heat can make such a structure stable, which harmonic phonons can't show."]}, "run_times": {"this_property": ["Our DFT code, r²SCAN+U single point, 29 runs (64 atoms, 72 k-points, spin-polarised): 51 s to 8.0 min each on 16 vCPUs, summing to 2.0 h.", "Our DFT code, r²SCAN+U single point, 72 runs (128 atoms, 36 k-points, spin-polarised): 4.8 to 15 min each on 32 vCPUs, summing to 8.1 h.", "Our DFT code, PBEsol+U single point (64 atoms, 16 k-points, spin-polarised): 38 s on 4 vCPUs (AMD EPYC).", "Our DFT code, PBEsol+U single point (64 atoms, 98 k-points, spin-polarised): 47 s on 16 vCPUs (Intel Xeon).", "Our DFT code, PBEsol+U relaxation (64 atoms, 16 k-points, spin-polarised, 5 steps): 53 s on 16 vCPUs (AMD EPYC).", "Our DFT code, PBEsol+U single point with band energies, 3 runs (64 atoms, 98 k-points, spin-polarised): from 41 s (bands at 3 k-points) to 79 s (bands at 28 k-points) on 16 vCPUs (AMD EPYC), summing to 3.2 min.", "Our DFT code, PBEsol+U DFPT permittivity and Born charges with their ground state (64 atoms, 50 k-points, 72-point k-mesh for the field's response in a reduced basis, spin-polarised): 16 min on 32 vCPUs (AMD EPYC).", "phonopy, phonon spectrum and thermal properties from given force constants (64 atoms): 31 s on 4 vCPUs (Intel Xeon).", "phonopy, phonon density of states from given force constants (64 atoms): 4 s on 4 vCPUs (Intel Xeon).", "Together these used 301 vCPU-hours."]}}